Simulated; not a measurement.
{"formula": "CdBeO2", "space_group": "I-42d", "property": "surface energy and band edges", "of": {"face": "(1 1 0)", "termination": "O, with CdBe at 0.33 Å beneath it as cut"}, "method": {"name": "r²SCAN on a slab, with HSE06 for the band edges that are marked so", "program": "dft", "known_error": "In our tests on ten faces, ionisation energies were on average 0.4 eV off in HSE06 and 0.8 in r²SCAN, and up to 1.1 and 1.7 too low (MgO), and seven faces' affinities 0.3 and 0.4 eV off on average, and up to 0.9 and 1.2; the surface energy is untested."}, "notes": ["The band edges are the crystal's own, and leave out the face's states in the gap.", "The cut breaks 7.9 Be–O (1.66 Å) and 7.9 Cd–O (2.22 Å) bonds per nm², for the two new faces together.", "The slab is bare and stoichiometric. A learned potential (PET-OMat) chose its cut and starting positions, from which r²SCAN relaxed it, with its middle held. A reconstruction may have been missed.", "The remaining notes are on the crystal's structure and ground state.", "The gap of an oxide of Zn, Cd, In or tetravalent Sn in r²SCAN is often half the real one."], "structure": {"cell": {"a": 4.648, "c": 7.667}, "sites": [["Cd", "4a", 0, 0, 0], ["Be", "4b", 0, 0, 0.5], ["O", "8d", 0.3496, 0.25, 0.125]], "relaxed_in": "r²SCAN", "starting_structure": "a calculated one from the Alexandria database", "slab": {"atoms": 48, "thickness_A": 19.7, "surface_cell": {"a": 5.05, "b": 5.05, "gamma": 98.8}}}, "values": {"surface_energy_J_per_m2": 1.08, "ionisation_energy_eV": 6.19, "electron_affinity_eV": 4.25, "ionisation_energy_hse06_eV": 6.83, "electron_affinity_hse06_eV": 3.92, "gap_at_face_eV": 1.83, "filled_surface_states_above_valence_top_eV": 0.11, "tensile_surface_stress_averaged_over_directions_N_per_m": 0.5, "outer_atoms_move_out_from_slab_middle_A": {"O": -0.09}}, "ground_state": {"method": "r²SCAN", "program": "dft", "energy_above_hull_meV_per_atom": 108, "magnetic_order": "none"}, "run_times": {"this_property": ["The learned potential PET-OMat, first guess at the structure, which DFT may not use (8 atoms): 8 s on 4 vCPUs (AMD EPYC).", "The learned potential PET-OMat, screening and relaxations of candidate slabs, 3 runs (at most 128 atoms): from 45 s (1 face) to 7.2 min (13 faces) on 16 vCPUs (AMD EPYC), summing to 9.1 min.", "r²SCAN relaxation in a fixed cell (32 atoms, 16 k-points, cell with vacuum, 6 steps): 36 s on 4 vCPUs (Intel Xeon 6975P-C).", "r²SCAN relaxation in a fixed cell, 2 runs (8 k-points, cell with vacuum, 5 steps): 39 s (48 atoms) and 41 s (56 atoms) on 16 vCPUs (Intel Xeon).", "r²SCAN single point, 4 runs: from 6 s (8 atoms, 128 k-points) to 46 s (32 atoms, 16 k-points, cell with vacuum) on 4 vCPUs (Intel Xeon), summing to 95 s.", "r²SCAN single point, 2 runs (cell with vacuum): 24 s (48 atoms, 15 k-points) and 39 s (56 atoms, 10 k-points) on 16 vCPUs.", "r²SCAN relaxation in a fixed cell, 3 runs (cell with vacuum): from 26 s (48 atoms, 16 k-points, 5 steps) to 38 s (88 atoms, 8 k-points, 5 steps) on 16 vCPUs (AMD EPYC), summing to 97 s.", "r²SCAN single point, 3 runs (cell with vacuum): from 17 s (48 atoms, 16 k-points) to 52 s (88 atoms, 10 k-points) on 16 vCPUs (AMD EPYC), summing to 1.7 min.", "r²SCAN single point, 3 runs (cell with vacuum): from 20 s (32 atoms, 9 k-points) to 31 s (48 atoms, 6 k-points) on 4 vCPUs (AMD EPYC), summing to 72 s.", "r²SCAN single point with band energies, 3 runs (cell with vacuum): from 50 s (48 atoms, 16 k-points, bands at 38 k-points) to 83 s (88 atoms, 10 k-points, bands at 18 k-points) on 16 vCPUs (AMD EPYC), summing to 3.4 min.", "r²SCAN single point with band energies, 2 runs (8 atoms, bands at 1 k-point): 5 s (75 k-points) and 6 s (5×5×5 k-mesh) on 4 vCPUs (AMD EPYC).", "HSE06 single point with band energies (8 atoms, 5×5×5 k-mesh, bands at 1 k-point): 8 s on 16 vCPUs (AMD EPYC).", "HSE06 single point, 3 runs (cell with vacuum): from 23 s (32 atoms, 9 k-points) to 57 s (56 atoms, 3 k-points) on 16 vCPUs (AMD EPYC), summing to 2.1 min.", "Together these used 5.7 vCPU-hours.", "These runs were for 3 cuts of its faces together."]}}